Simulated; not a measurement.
{"material": "SrTi₀.₂₅Ge₀.₇₅O₃/La₀.₅Y₀.₅ScO₃ on SrTiO₃(001)", "family": "junctions of perovskite oxides", "design": {"substrate": "SrTiO3", "face": "001", "first": "SrTi0.25Ge0.75O3", "second": "La0.5Y0.5ScO3"}, "junction": "SrTi₀.₂₅Ge₀.₇₅O₃/La₀.₅Y₀.₅ScO₃ on SrTiO₃(001)", "structure": "perovskite", "substrate": "SrTiO₃", "face": "(001)", "method": {"program": "dft", "version": "0.2.0 for most permittivities and relaxations of superlattices", "settings": "PAW at 520 eV. Each layer is relaxed in r²SCAN as a strained bulk crystal. Its band edges are those of a dielectric-dependent hybrid, which is PBE0 with its share of exact exchange set once to the inverse of the layer's electronic permittivity in r²SCAN. r²SCAN adds the shifts from a finer k-mesh and from spin–orbit coupling. The potentials at the atoms of an r²SCAN superlattice line up the two layers, whose middles are held while the interfaces relax, and the barriers are the mean of its two interfaces'."}, "check_against_measurements": {"summary": "The barrier for holes was compared with five measured junctions (Schafranek et al., 2011; Treske et al., 2015; Baniecki et al., 2017; Kim et al., 2019; Hoffmann et al., 2026), which are too few for a verdict. Two of the five are photoemission values that their authors think 0.3 and 0.4 eV too small, and two more junctions were left out since laboratories disagree. Its mean error was 0.58 eV in a value, more than the measured values' mean size of 0.34 eV, and 0.43 eV in a change between two junctions, which beats predicting no change (0.73 eV) only through one of the five. Two barriers calculated as 1.1 eV were measured as 0.16 and 0.30 eV, and one calculated as −0.54 eV as 0.15 eV. HSE06, which hadn't been chosen beforehand, did better on the same five, with 0.37 eV in a value and 0.16 eV in a change. The barrier for electrons did worse than predicting no change, with a mean error of 1.2 eV on six junctions, whose values were derived from valence offsets and gaps, or from tunnelling fits that their authors call underestimates (Kim et al., 2017 and 2019; Cho et al., 2021). Alloys and the gaps are unchecked.", "properties": {"barrier for holes": {"bar": "missed, with too few cases, an error in a change of 0.43 eV, against a bar of 0.35 and 0.73 for predicting no change, and an error in a value of 0.58 eV, against a bar of 0.17", "least_change_taken_as_resolved": "0.75 eV"}}, "failed": {"barrier for electrons": "an error in a change of 0.83 eV, against a bar of 0.13 and 0.27 for predicting no change"}}, "warnings": "An alloy is one small ordered cell, the interfaces are undoped, and the atoms don't vibrate. Whether a layer could be grown, or would relax its strain, separate or take another structure, is untested. Each bulk layer keeps a centre of inversion, so a ferroelectric is calculated unpolarised. The superlattice's free planes can polarise. In five junctions with a titanate, barring their moves in the plane changed the r²SCAN line-up by up to 0.05 eV. Relaxed in the DFT code's r²SCAN, eleven alloys' lattice constants lay from 0.1% below to 0.8% above the interpolated ones, so an alloy's strains can be out by that much. Two B cations in equal amounts are in rock-salt order, whose gap may be far from a random alloy's. The layers share an AO plane at one interface and a BO₂ plane at the other, and the barriers are the mean of the two. Those planes leave no charge even where the cations' valences differ, so any electron gas is left out.", "definitions": "The barrier for electrons is the second layer's conduction edge less the first's, and that for holes is the first's valence edge less the second's. Of the four methods, the last is the result, and the only one that the check against measurements speaks of. The substrate only sets the lattice in the plane. Strain is positive under tension, against a lattice that in an alloy is interpolated linearly between calculated ones.", "barriers_from_the_first_layer_into_the_second_eV": {"r²SCAN": {"electrons": 1.885, "holes": 0.09}, "HSE06": {"electrons": 2.22, "holes": 0.001}, "dielectric-dependent hybrid": {"electrons": 2.228, "holes": 0.014}, "that hybrid with spin–orbit coupling": {"electrons": 2.231, "holes": 0.012}}, "calculated_alignment": "between straddling and staggered, as one barrier is under 0.1 eV", "layers": [{"material": "SrTi₀.₂₅Ge₀.₇₅O₃", "is_an_ordered_model_of_an_alloy": true, "strains_along_the_cell_vectors_in_the_plane_percent": [2.03, 2.03], "principal_strains_in_the_plane_percent": [2.03, 2.03], "strain_along_the_growth_percent": -1.37, "mean_bonds_A": {"Ti–O": 1.969, "Ge–O": 1.919}, "mean_B_O_B_angles_degrees": {"in the plane": 180.0, "across the plane": 180.0}, "electronic_permittivity_r2scan": 4.53, "share_of_exact_exchange": 0.221, "orbitals_of_the_edges_r2scan": {"valence": {"O 2p": 1.0}, "conduction": {"O 2s": 0.181, "O 2p": 0.206, "Ti 4s": 0.029, "Ti 3d": 0.022, "Ge 4s": 0.55, "Sr 5s": 0.006}}, "gap_eV": {"r²SCAN": 2.63, "HSE06": 3.683, "dielectric-dependent hybrid": 4.127, "that hybrid with spin–orbit coupling": 4.123}, "structure_before_relaxing_A": {"symbols": ["O", "O", "O", "O", "O", "O", "O", "O", "O", "O", "O", "O", "Ti", "Ge", "Ge", "Ge", "Sr", "Sr", "Sr", "Sr"], "cell": [[5.524, 0.0, 0.0], [0.0, 5.524, 0.0], [0.0, 0.0, 7.565147]], "positions": [[1.2429, 1.5191, -0.189118], [4.0049, 1.2429, 0.189118], [1.5191, 4.2811, -0.189118], [4.2811, 4.0049, 0.189118], [0.276216, 0.0, 1.891287], [2.485784, 2.762, 1.891287], [1.2429, 1.5191, 3.971691], [4.0049, 1.2429, 3.593456], [1.5191, 4.2811, 3.971691], [4.2811, 4.0049, 3.593456], [-0.276216, 0.0, 5.673861], [3.038216, 2.762, 5.673861], [0.0, 0.0, 0.0], [2.762, 2.762, 0.0], [0.0, 0.0, 3.782574], [2.762, 2.762, 3.782574], [2.762, 0.0, 1.891287], [0.0, 2.762, 1.891287], [2.762, 0.0, 5.673861], [0.0, 2.762, 5.673861]]}, "structure_after_relaxing_A": {"symbols": ["O", "O", "O", "O", "O", "O", "O", "O", "O", "O", "O", "O", "Ti", "Ge", "Ge", "Ge", "Sr", "Sr", "Sr", "Sr"], "cell": [[5.524, 0.0, 0.0], [0.0, 5.524, 0.0], [-6.1e-05, -6.6e-05, 7.552254]], "positions": [[1.40467, 1.404738, 7.551756], [4.119176, 1.404715, 0.000456], [1.404764, 4.11922, 7.551797], [4.11927, 4.119196, 0.000498], [0.000668, -9e-06, 1.93235], [2.76111, 2.761917, 1.904357], [1.382997, 1.383132, 3.776714], [4.140759, 1.382972, 3.775597], [1.38318, 4.140962, 3.776656], [4.140943, 4.140802, 3.77554], [5.523272, -5.7e-05, 5.619904], [2.76283, 2.762017, 5.647897], [-0.0, 0.0, 0.0], [2.762, 2.762, 0.0], [-3e-05, -3.3e-05, 3.776127], [2.76197, 2.761967, 3.776127], [2.76188, 1.4e-05, 1.912869], [8.1e-05, 2.762011, 1.912841], [2.762059, -8e-05, 5.639385], [-0.000142, 2.761924, 5.639413]]}}, {"material": "La₀.₅Y₀.₅ScO₃", "is_an_ordered_model_of_an_alloy": true, "strains_along_the_cell_vectors_in_the_plane_percent": [-2.28, -2.28], "principal_strains_in_the_plane_percent": [-2.28, -2.28], "strain_along_the_growth_percent": 2.45, "mean_bonds_A": {"Sc–O": 2.086}, "mean_B_O_B_angles_degrees": {"in the plane": 143.7, "across the plane": 145.1}, "electronic_permittivity_r2scan": 4.5, "share_of_exact_exchange": 0.222, "orbitals_of_the_edges_r2scan": {"valence": {"O 2p": 0.953, "La 5p": 0.012, "La 5d": 0.013, "Y 4d": 0.013}, "conduction": {"O 2p": 0.041, "Sc 3d": 0.682, "La 5d": 0.116, "La 4f": 0.143, "Y 4d": 0.017}}, "gap_eV": {"r²SCAN": 4.606, "HSE06": 5.904, "dielectric-dependent hybrid": 6.369, "that hybrid with spin–orbit coupling": 6.366}, "structure_before_relaxing_A": {"symbols": ["O", "O", "O", "O", "O", "O", "O", "O", "O", "O", "O", "O", "Sc", "Sc", "Sc", "Sc", "La", "Y", "La", "Y"], "cell": [[5.524, 0.0, 0.0], [0.0, 5.524, 0.0], [0.0, 0.0, 8.106505]], "positions": [[1.2429, 1.5191, -0.202651], [4.0049, 1.2429, 0.202651], [1.5191, 4.2811, -0.202651], [4.2811, 4.0049, 0.202651], [0.276216, 0.0, 2.026626], [2.485784, 2.762, 2.026626], [1.2429, 1.5191, 4.255904], [4.0049, 1.2429, 3.850601], [1.5191, 4.2811, 4.255904], [4.2811, 4.0049, 3.850601], [-0.276216, 0.0, 6.079879], [3.038216, 2.762, 6.079879], [0.0, 0.0, 0.0], [2.762, 2.762, 0.0], [0.0, 0.0, 4.053253], [2.762, 2.762, 4.053253], [2.762, 0.0, 2.026626], [0.0, 2.762, 2.026626], [2.762, 0.0, 6.079879], [0.0, 2.762, 6.079879]]}, "structure_after_relaxing_A": {"symbols": ["O", "O", "O", "O", "O", "O", "O", "O", "O", "O", "O", "O", "Sc", "Sc", "Sc", "Sc", "La", "Y", "La", "Y"], "cell": [[5.524, 0.0, 0.0], [0.0, 5.524, 0.0], [0.0, 0.0, 8.191244]], "positions": [[1.080465, 1.686307, 7.646331], [3.872689, 1.1142, 0.448988], [1.651311, 4.4098, 7.742255], [4.443535, 3.837693, 0.544913], [0.519172, 0.286099, 2.047811], [2.080439, 2.890393, 2.047811], [1.080465, 1.686307, 4.640535], [3.872689, 1.1142, 3.646633], [1.651311, 4.4098, 4.54461], [4.443535, 3.837693, 3.550709], [5.004828, -0.286099, 6.143433], [3.443561, 2.633607, 6.143433], [0.0, -0.0, -0.0], [2.762, 2.762, -0.0], [0.0, -0.0, 4.095622], [2.762, 2.762, 4.095622], [2.821153, -0.246519, 2.047811], [-0.108766, 2.486985, 2.047811], [2.702847, 0.246519, 6.143433], [0.108766, 3.037015, 6.143433]]}}], "superlattice": {"thicknesses_A": {"La₀.₅Y₀.₅ScO₃": 22.5, "SrTi₀.₂₅Ge₀.₇₅O₃": 24.5}, "atoms_held": [1, 3, 6, 8, 11, 14, 17, 20, 23, 26, 29, 31, 34, 36, 39, 42, 45, 48, 51, 53, 56, 59, 63, 66, 70, 73, 76, 79, 82, 85, 89, 92, 95, 98, 102, 105, 108, 111, 115, 118], "structure_before_relaxing_A": {"symbols": ["O", "O", "O", "O", "O", "O", "O", "O", "O", "O", "O", "O", "O", "O", "O", "O", "O", "O", "O", "O", "O", "O", "O", "O", "O", "O", "O", "O", "O", "O", "O", "O", "O", "Sc", "Sc", "Sc", "Sc", "Sc", "Sc", "Sc", "Sc", "Sc", "Sc", "Sc", "La", "La", "La", "Y", "Y", "Y", "La", "La", "Y", "Y", "Y", "O", "O", "O", "O", "O", "O", "O", "O", "O", "O", "O", "O", "O", "O", "O", "O", "O", "O", "O", "O", "O", "O", "O", "O", "O", "O", "O", "O", "O", "O", "O", "O", "O", "O", "O", "O", "O", "O", "O", "Ti", "Ti", "Ti", "Ge", "Ge", "Ge", "Ge", "Ge", "Ge", "Ge", "Ge", "Ge", "Ge", "Sr", "Sr", "Sr", "Sr", "Sr", "Sr", "Sr", "Sr", "Sr", "Sr", "Sr", "Sr", "Sr"], "cell": [[5.524, 0.0, 0.0], [0.0, 5.524, 0.0], [-0.000198, -0.000214, 47.070746]], "positions": [[1.080267, 1.686092, 46.525834], [1.080465, 1.686307, 7.646331], [1.080465, 1.686307, 15.837575], [3.872689, 1.1142, 8.640232], [3.872689, 1.1142, 16.831476], [1.651113, 4.409585, 46.621758], [1.651311, 4.4098, 7.742255], [1.651311, 4.4098, 15.933499], [4.443535, 3.837693, 8.736157], [4.443535, 3.837693, 16.927401], [0.519172, 0.286099, 2.047811], [0.519172, 0.286099, 10.239055], [0.519172, 0.286099, 18.430299], [2.080439, 2.890393, 2.047811], [2.080439, 2.890393, 10.239055], [2.080439, 2.890393, 18.430299], [1.080465, 1.686307, 4.640535], [1.080465, 1.686307, 12.831779], [1.080465, 1.686307, 21.023023], [3.872689, 1.1142, 3.646633], [3.872689, 1.1142, 11.837877], [3.872689, 1.1142, 20.029121], [1.651311, 4.4098, 4.54461], [1.651311, 4.4098, 12.735854], [1.651311, 4.4098, 20.927098], [4.443535, 3.837693, 3.550709], [4.443535, 3.837693, 11.741953], [4.443535, 3.837693, 19.933197], [5.004828, 5.237901, 6.143433], [5.004828, 5.237901, 14.334677], [3.443561, 2.633607, 6.143433], [3.443561, 2.633607, 14.334677], [3.443561, 2.633607, 22.525921], [0.0, 0.0, 0.0], [0.0, 0.0, 8.191244], [0.0, 0.0, 16.382488], [2.762, 2.762, 8.191244], [2.762, 2.762, 16.382488], [0.0, 0.0, 4.095622], [0.0, 0.0, 12.286866], [0.0, 0.0, 20.47811], [2.762, 2.762, 4.095622], [2.762, 2.762, 12.286866], [2.762, 2.762, 20.47811], [2.821153, 5.277481, 2.047811], [2.821153, 5.277481, 10.239055], [2.821153, 5.277481, 18.430299], [5.415234, 2.486985, 2.047811], [5.415234, 2.486985, 10.239055], [5.415234, 2.486985, 18.430299], [2.702847, 0.246519, 6.143433], [2.702847, 0.246519, 14.334677], [0.108766, 3.037015, 6.143433], [0.108766, 3.037015, 14.334677], [0.108766, 3.037015, 22.525921], [1.404715, 1.404787, 24.413487], [1.404654, 1.404721, 31.965741], [1.404593, 1.404655, 39.517995], [4.11916, 1.404698, 24.414441], [4.119099, 1.404632, 31.966695], [4.119038, 1.404566, 39.518949], [4.119176, 1.404715, 0.000456], [1.404809, 4.119269, 24.413528], [1.404748, 4.119203, 31.965782], [1.404687, 4.119137, 39.518036], [4.119254, 4.119179, 24.414483], [4.119193, 4.119113, 31.966737], [4.119132, 4.119047, 39.518991], [4.11927, 4.119196, 0.000498], [0.000652, -2.6e-05, 26.346335], [0.000591, -9.2e-05, 33.898589], [0.00053, -0.000158, 41.450843], [2.761094, 2.7619, 26.318342], [2.761033, 2.761834, 33.870596], [2.760972, 2.761768, 41.42285], [1.382981, 1.383115, 28.190699], [1.38292, 1.383049, 35.742953], [1.382859, 1.382983, 43.295207], [4.140743, 1.382955, 28.189582], [4.140682, 1.382889, 35.741836], [4.140621, 1.382823, 43.29409], [1.383164, 4.140945, 28.190641], [1.383103, 4.140879, 35.742895], [1.383042, 4.140813, 43.295149], [4.140927, 4.140785, 28.189525], [4.140866, 4.140719, 35.741779], [4.140805, 4.140653, 43.294033], [5.523317, -8e-06, 22.481635], [5.523256, -7.4e-05, 30.033889], [5.523195, -0.00014, 37.586143], [5.523134, -0.000206, 45.138397], [2.762814, 2.762, 30.061882], [2.762753, 2.761934, 37.614136], [2.762692, 2.761868, 45.16639], [-1.6e-05, -1.7e-05, 24.413985], [-7.7e-05, -8.3e-05, 31.966239], [-0.000138, -0.000149, 39.518493], [2.761984, 2.761983, 24.413985], [2.761923, 2.761917, 31.966239], [2.761862, 2.761851, 39.518493], [2.762, 2.762, 0.0], [-4.6e-05, -5e-05, 28.190112], [-0.000107, -0.000116, 35.742366], [-0.000168, -0.000182, 43.29462], [2.761954, 2.76195, 28.190112], [2.761893, 2.761884, 35.742366], [2.761832, 2.761818, 43.29462], [2.761864, -3e-06, 26.326854], [2.761803, -6.9e-05, 33.879108], [2.761742, -0.000135, 41.431362], [6.5e-05, 2.761994, 26.326826], [4e-06, 2.761928, 33.87908], [-5.7e-05, 2.761862, 41.431334], [2.762104, -3.1e-05, 22.501116], [2.762043, -9.7e-05, 30.05337], [2.761982, -0.000163, 37.605624], [2.761921, 5.523771, 45.157878], [5.523842, 2.761907, 30.053398], [5.523781, 2.761841, 37.605652], [5.52372, 2.761775, 45.157906]]}, "structure_after_relaxing_A": {"symbols": ["O", "O", "O", "O", "O", "O", "O", "O", "O", "O", "O", "O", "O", "O", "O", "O", "O", "O", "O", "O", "O", "O", "O", "O", "O", "O", "O", "O", "O", "O", "O", "O", "O", "Sc", "Sc", "Sc", "Sc", "Sc", "Sc", "Sc", "Sc", "Sc", "Sc", "Sc", "La", "La", "La", "Y", "Y", "Y", "La", "La", "Y", "Y", "Y", "O", "O", "O", "O", "O", "O", "O", "O", "O", "O", "O", "O", "O", "O", "O", "O", "O", "O", "O", "O", "O", "O", "O", "O", "O", "O", "O", "O", "O", "O", "O", "O", "O", "O", "O", "O", "O", "O", "O", "Ti", "Ti", "Ti", "Ge", "Ge", "Ge", "Ge", "Ge", "Ge", "Ge", "Ge", "Ge", "Ge", "Sr", "Sr", "Sr", "Sr", "Sr", "Sr", "Sr", "Sr", "Sr", "Sr", "Sr", "Sr", "Sr"], "cell": [[5.524, 0.0, 0.0], [0.0, 5.524, 0.0], [-0.000198, -0.000214, 47.070746]], "positions": [[1.246747, 1.639055, 46.966618], [1.080465, 1.686307, 7.646331], [1.082379, 1.678342, 15.820413], [3.872689, 1.1142, 8.640232], [3.857659, 1.113387, 16.835499], [1.631436, 4.274393, 47.0002], [1.651311, 4.4098, 7.742255], [1.637305, 4.407357, 15.932599], [4.443535, 3.837693, 8.736157], [4.42729, 3.846696, 16.971761], [0.398559, 0.272447, 2.088625], [0.519172, 0.286099, 10.239055], [0.498529, 0.303971, 18.431643], [2.208808, 2.816958, 2.030089], [2.080439, 2.890393, 10.239055], [2.06147, 2.882504, 18.427936], [1.070112, 1.701372, 4.618385], [1.080465, 1.686307, 12.831779], [0.982341, 1.745553, 20.995027], [3.79589, 1.042478, 3.740786], [3.872689, 1.1142, 11.837877], [3.845424, 1.136793, 20.039168], [1.672991, 4.428082, 4.477417], [1.651311, 4.4098, 12.735854], [1.591203, 4.403362, 20.8462], [4.480907, 3.798914, 3.511898], [4.443535, 3.837693, 11.741953], [4.403383, 3.85012, 20.032049], [5.010079, 5.225336, 6.145738], [5.004828, 5.237901, 14.334677], [3.443224, 2.645696, 6.141348], [3.443561, 2.633607, 14.334677], [3.282354, 2.759725, 22.563075], [0.031616, -0.01595, 0.05622], [-0.0, 0.0, 8.191244], [-0.010808, 0.009278, 16.385765], [2.762, 2.762, 8.191244], [2.750242, 2.762428, 16.390844], [-0.027897, -0.000351, 4.115416], [0.0, 0.0, 12.286866], [0.001718, 0.022121, 20.447312], [2.799075, 2.767679, 4.101765], [2.762, 2.762, 12.286866], [2.681546, 2.756903, 20.473594], [2.771993, 5.338094, 2.044048], [2.821153, 5.277481, 10.239055], [2.803914, 5.282052, 18.448312], [5.471427, 2.519122, 1.959689], [5.415234, 2.486985, 10.239055], [5.382298, 2.507154, 18.493253], [2.694657, 0.248183, 6.127353], [2.702847, 0.246519, 14.334677], [0.112872, 3.027346, 6.144586], [0.108766, 3.037015, 14.334677], [0.067225, 3.051178, 22.501216], [1.273982, 1.566106, 24.130179], [1.404654, 1.404721, 31.965741], [1.395614, 1.407307, 39.485908], [4.047444, 1.323705, 24.582846], [4.119099, 1.404632, 31.966695], [4.113676, 1.408981, 39.545958], [3.908927, 1.321775, 0.401387], [1.488249, 4.170231, 24.167581], [1.404748, 4.119203, 31.965782], [1.395827, 4.126252, 39.487891], [4.225972, 4.047308, 24.635582], [4.119193, 4.119113, 31.966737], [4.112697, 4.125487, 39.547597], [4.235968, 3.878763, 0.447302], [0.181927, 0.028059, 26.344693], [0.000591, -9.2e-05, 33.898589], [0.084047, 0.010447, 41.461544], [2.570814, 2.745416, 26.285433], [2.761033, 2.761834, 33.870596], [2.64979, 2.765314, 41.419648], [1.401816, 1.37846, 28.281849], [1.38292, 1.383049, 35.742953], [1.389683, 1.403649, 43.394884], [4.146163, 1.390316, 28.11158], [4.140682, 1.382889, 35.741836], [4.140034, 1.410833, 43.191301], [1.385876, 4.129087, 28.259185], [1.383103, 4.140879, 35.742895], [1.394404, 4.14638, 43.390535], [4.137543, 4.144411, 28.099851], [4.140866, 4.140719, 35.741779], [4.124085, 4.153262, 43.182212], [5.18082, -0.186309, 22.555331], [5.472779, -0.004723, 30.023331], [5.523195, -0.00014, 37.586143], [5.339944, 5.514078, 45.110387], [2.834762, 2.769933, 30.059467], [2.762753, 2.761934, 37.614136], [2.991699, 2.762932, 45.218821], [-0.094272, 0.073955, 24.388866], [-7.7e-05, -8.3e-05, 31.966239], [0.014502, 0.005763, 39.51951], [2.803945, 2.819569, 24.375736], [2.761923, 2.761917, 31.966239], [2.758266, 2.767383, 39.527751], [2.69717, 2.755036, 0.097191], [0.022381, 0.000658, 28.178612], [-0.000107, -0.000116, 35.742366], [-0.02725, 0.017914, 43.300641], [2.74993, 2.753588, 28.181649], [2.761893, 2.761884, 35.742366], [2.780577, 2.784027, 43.311539], [2.751384, -0.023459, 26.356359], [2.761803, -6.9e-05, 33.879108], [2.75134, 0.01307, 41.426073], [0.017016, 2.762293, 26.351576], [4e-06, 2.761928, 33.87908], [0.008307, 2.773107, 41.425359], [2.706674, 0.177376, 22.491564], [2.776574, -0.004995, 30.060238], [2.761982, -0.000163, 37.605624], [2.7449, 5.578551, 45.12382], [5.515472, 2.761581, 30.058941], [5.523781, 2.761841, 37.605652], [5.532447, 2.799136, 45.121952]]}}, "run_times": ["r²SCAN relaxation of a strained layer in the DFT code, 4 runs (20 atoms): 33 to 63 s each on 16 vCPUs (AMD EPYC, Intel Xeon).", "r²SCAN bands and permittivity of a strained layer in the DFT code, 2 runs (20 atoms): 108 to 143 s each on 16 vCPUs (Intel Xeon).", "r²SCAN, HSE06, dielectric-dependent hybrid and spin–orbit levels of a strained layer in the DFT code, 2 runs (20 atoms): 170 to 190 s each on 16 vCPUs (AMD EPYC).", "r²SCAN relaxation of the superlattice (120 atoms): 275 s on 16 vCPUs (AMD EPYC)."]}